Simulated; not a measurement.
{"formula": "Rh2SnAs", "space_group": "P2_1/c", "property": "plasma frequency and Fermi velocity", "method": {"name": "r²SCAN", "program": "The DFT code and BoltzTraP2 26.3.1", "known_error": "In our tests on 28 metals, its plasma frequencies missed the measured ones by 13% in the median and were mostly too high, most of all in the magnets Fe and FeSn, at 1.7 and 2.6 times the measured."}, "notes": ["BoltzTraP2 interpolated the bands from 1568 irreducible k-points. The sums over the Fermi surface are at 300 K, without spin–orbit coupling. The plasma frequency is Drude's, unscreened. All electrons are taken to have one mean free path λ, which isn't calculated. Correlations that make electrons heavier are left out."], "structure": {"cell": {"a": 7.416, "b": 6.405, "c": 5.682, "beta": 90.16}, "sites": [["Rh", "4e", 0.1007, 0.2027, 0.4966], ["Rh", "4e", 0.3384, 0.7086, 0.0044], ["Sn", "4e", 0.3823, 0.1004, 0.2066], ["As", "4e", 0.1232, 0.5648, 0.3057]], "relaxed_in": "r²SCAN", "starting_structure": "a calculated one from the Alexandria database"}, "values": {"plasma_frequency_eV": 1.95, "rms_fermi_velocity_1e5_m_per_s": 3.88, "resistivity_times_mean_free_path_1e-16_ohm_m2": 54.0, "lowest_plasma_frequency_eV": 1.48, "highest_plasma_frequency_eV": 2.63, "resistivity_times_mean_free_path_along_best_axis_1e-16_ohm_m2": 33.4, "resistivity_times_mean_free_path_along_worst_axis_1e-16_ohm_m2": 86.0}, "ground_state": {"method": "r²SCAN", "program": "dft", "energy_above_hull_meV_per_atom": 0, "magnetic_order": "none"}, "notes_on_the_results": {"notes": ["The plasma frequency is 2.63 eV along a, 1.51 along b and 1.48 along c, with a root mean square of 1.95. On their own k-mesh, these sums have 0.16 states per eV and atom at the Fermi level.", "The resistivity times λ is 33.4 × 10⁻¹⁶ Ω m² along a, 71.8 along b and 86.0 along c, with a harmonic mean of 54.0."]}, "run_times": {"this_property": ["r²SCAN single point with band energies, 5 runs (16 atoms, 160 k-points): from 55 s (bands at 86 k-points) to 2.9 min (bands at 320 k-points) on 4 vCPUs, summing to 8.8 min.", "r²SCAN single point with band energies, 2 runs (16 atoms, 160 k-points): 4 s (bands at 586 k-points) and 4 s (bands at 784 k-points) on one H100 GPU.", "r²SCAN single point with band energies (16 atoms, 160 k-points, bands at 784 k-points): 39 s on 16 vCPUs (AMD EPYC).", "BoltzTraP2, band interpolation and Boltzmann transport, 4 runs (16 atoms, 8 bands): from 3 s (86 irreducible k-points) to 28 s (1,568 irreducible k-points) on 4 vCPUs (Intel Xeon), summing to 43 s.", "Together these used 48 vCPU-minutes and 9 s of an H100."]}}